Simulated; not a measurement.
{"property": "capture of carriers at a defect's level", "host": "wurtzite GaN", "formula": "GaN", "space_group": "P6_3mc", "defect": "Al on a site of Ga next to B on a site of Ga", "symbol": "Al_Ga–B_Ga", "level": "(+1/0)", "series": ["Capture at the levels of Al_Ga–B_Ga in wurtzite GaN", "Capture at the (+1/0) level of Al_Ga in wurtzite GaN, alone and with a neighbouring defect", "Capture at the (+1/0) level of B_Ga in wurtzite GaN, alone and with a neighbouring defect"], "method": "Every value is calculated by DFT, and not measured, in our plane-wave PAW DFT code. Each is under its method's name: the screened hybrid HSE06; DD-r²SCAN, which is r²SCAN with a share of 1/ε∞ = 0.184 of unscreened exact exchange; the middle-range hybrid HISS; or plain r²SCAN, whose gap is too narrow. The cell has 156 sites, on r²SCAN's lattice, with one mean-value k-point and smooth cutoffs centred on 480 eV (HSE06 and HISS) and 510 eV (DD-r²SCAN and r²SCAN). Each charge's start came from a search of many sites, shapes and spins in r²SCAN and HSE06, on an earlier build. HSE06 relaxed those starts. To find two states that a downhill path joins, one charge's structure is then given the other charge and relaxed. Each method relaxed both states at those spins, and followed each along the line through the minima, with closed shells kept unpolarised. Lower electronic states were searched for at both minima's structures, and not at the other points. The points take a looser SCF tolerance than the default, which moved a test's energy by under 0.2 meV. Where the carrier leaves its orbital on the defect, the difference of the two curves is extended as a straight line. Levels have Kumagai and Oba's correction (Phys. Rev. B 89, 195205), and count from that method's own band edges. The ions beyond the cell are added, as a second vibration that a point charge displaces, to the relaxation energies, Huang–Rhys factors, light, barriers and cross-sections. Cross-sections follow Alkauskas, Yan and Van de Walle (Phys. Rev. B 90, 075202), on each method's anharmonic curves. All take HSE06's electron–phonon coupling with the bands within 26 meV of the edge, uncorrected for the cell's charge, and a point charge's Sommerfeld factor at HSE06's harmonic mean mass. That analysis is by our own code. There is no spin–orbit coupling, dispersion term, vibrational entropy or narrowing of the gap by vibrations.", "lab_check": {"result": "This kind missed most of the marks that were set before it was compared with measurements. Only its levels passed. The figures are HSE06's, mostly for Si, Ge and GaN, and no gate oxide or silicon nitride was checked.", "levels": "Passed in HSE06 and DD-r²SCAN, and missed in the other two. 55 of 57 were found, and missed by 0.13 eV on average (10% of the gap), and by up to 0.67. DD-r²SCAN's missed by 0.13, HISS's by 0.18 and r²SCAN's by 0.28. Differences within a host missed by 0.14 eV, which is 90% of their mean size, though those over 0.2 eV had the right sign in 93% of pairs. The only three in oxides (Ga₂O₃ and ZnO) were all about 0.4 eV too shallow (34 to 71% of their depth). HSE06's gaps of GaN and AlN are 8% too narrow, and the other hybrids' 5 to 16% too wide. Oxides' gaps may be further off.", "relaxation_energies": "Missed. 20 were too large by 0.17 eV on average (53% of the measured mean), as an offset and not a factor, and the other hybrids' were larger still. In GaN about 0.07 eV of that comes from how the measured ones are defined. Changes within a host were good to 28%, and those over 0.1 eV had the right sign in 96% of pairs. Ten phonon energies were 37% too low, largely as they leave out the ions beyond the cell.", "light": "Missed. All 16 energies were too low, by 0.45 eV on average (17%; DD-r²SCAN's missed by 12% and HISS's by 11%) and by up to 1.3 in ZnO, though changes over 0.2 eV within a host all had the right sign. Ten widths in GaN were within 11% on average, but their order was unreliable.", "cross_sections": "Missed badly. 30 of 44 got a value. The 16 that release under three times their relaxation energy were off by a median factor of 10, and by up to 10⁵. The other 14 were off by a median factor of about 6,000, and by up to 10¹⁰ or more, nearly all too low, as were all 7 at attractive centres.", "barriers": "Missed. The cross-sections' own had a value for only 11, which missed by 0.02 eV on average, or as much as their size. Of the 16 classical barriers on the curves, 8 were under 0.1 eV, and the rest were 0.12 to 2.3 eV. So a high barrier or a small cross-section here doesn't show that the real capture is slow."}, "known_error": "A random sample, of 69 levels of 25 defects, was repeated in HSE06 in a cell about twice as large, at one k-point. In gaps over 2 eV the levels moved by 0.3% of the gap on average, the relaxation energies by 1.5% of their mean and the barriers by 5% of theirs. In narrower gaps those were 1.3%, 7% and 27%, the last mostly in a few cases. Cross-sections typically moved under twofold, but at worst by over 10⁵ (in Ge). By the later, fuller set of those repeats, about one in nine distances between the minima, and one in seven Huang–Rhys factors, moved by 10% or more. Searching 26 crossings in all coordinates changed their barriers by about 20% of their mean, and lowered 5 by over 0.1 eV. In a small cell, VASP's HSE06 repeated 172 sums of the two relaxation energies to 0.3% of their mean in the wider gaps, and to 0.5% in the narrower. In one more it ended in another electronic state, and was 55% higher. A barrier that rests on an extended curve is rough. Searching 61 defects again, with three times the random moves, found a lower state at 7 of their 183 stable charges (4%).", "definitions": "Q is the mass-weighted distance along the straight line from the higher charge's minimum (x = 0) to the lower's (x = 1). A charge's relaxation energy is its energy at the other's structure above its own minimum. Its phonon energy is from the cell's curvature along Q about that minimum, and its Huang–Rhys factor counts the phonons in its relaxation. A barrier on the curves is the least classical energy at which the two states meet, with the carrier at its band's edge. Tunnelling or a crossing off the line can make a real activation energy far lower, and a repulsive centre's field adds to it. Marcus's is (released − λ)²/4λ, for the mean relaxation energy λ, where the two are within twofold. A capture is inverted if it releases more than the final charge's relaxation energy. Light's energies are vertical ones, between the level and that band's edge. They're given where they lie in the gap and both charges keep the carrier on the defect, and don't show that it glows. A width is at half height, for a Gaussian. It takes one vibration along the line for all those in the cell, and so is narrower than they would give wherever soft and stiff ones both take part. A cross-section is for direct capture by many phonons alone, into one final structure, and is the coefficient over √(3kT/m), with the density-of-states mass. It leaves out capture through excited or hydrogen-like states, other vibrations, Auger capture and light, so a real one can be far larger. The carrier is taken to be in its band, though many oxides trap holes by themselves. A host's atom between the sites, with an empty site beside it, has sometimes just swung aside by about 1 Å, with its bonds whole. A small v is a vacancy.", "notes_with_values_in_HSE06_unless_they_name_another_method": ["Some of these results are doubtful; see the notes after them."], "band_gap_eV": {"HSE06": 3.21, "DD-r²SCAN": 3.69, "HISS": 4.06, "r²SCAN": 2.36}, "level_above_valence_band_eV": {"HSE06": 0.14, "DD-r²SCAN": 0.52, "HISS": 0.7, "r²SCAN": -0.33}, "distance_between_the_minima_u½Å": {"HSE06": 3.88, "DD-r²SCAN": 3.89, "HISS": 3.99, "r²SCAN": 3.68}, "longest_move_of_an_atom_Å": {"HSE06": 0.57, "DD-r²SCAN": 0.57, "HISS": 0.58, "r²SCAN": 0.54}, "part_of_each_relaxation_energy_from_ions_beyond_the_cell_eV": 0.14, "states": [{"charge": 1, "net_spin_μB": 1, "structure_in_HSE06": "One B lies 0.51 Å from a 4-fold site of Ga, with 3 N at 1.53 Å. One Al lies on a 4-fold site of Ga, with 4 N at 1.88 to 1.89 Å. Those two atoms are 3.67 Å apart.", "relaxation_is_a_rough_one_from_an_extended_curve_in": "HSE06, DD-r²SCAN, HISS and r²SCAN", "relaxation_energy_eV": {"HSE06": 1.44, "DD-r²SCAN": 1.69, "HISS": 1.99, "r²SCAN": 0.99}, "phonon_energy_meV": {"HSE06": 38, "DD-r²SCAN": 40, "HISS": 41, "r²SCAN": 35}, "Huang_Rhys_factor": {"HSE06": 36.0, "DD-r²SCAN": 41.0, "HISS": 47.0, "r²SCAN": 25.0}}, {"charge": 0, "net_spin_μB": 0, "structure_in_HSE06": "One B lies on a 4-fold site of Ga, with 4 N at 1.66 to 1.69 Å. One Al lies on a 4-fold site of Ga, with 4 N at 1.89 to 1.94 Å. Those two atoms are 3.08 Å apart.", "relaxation_energy_eV": {"HSE06": 1.29, "DD-r²SCAN": 1.24, "HISS": 1.26, "r²SCAN": 1.16}, "phonon_energy_meV": {"HSE06": 56, "DD-r²SCAN": 54, "HISS": 55, "r²SCAN": 55}, "Huang_Rhys_factor": {"HSE06": 22.0, "DD-r²SCAN": 22.0, "HISS": 22.0, "r²SCAN": 20.0}}], "electron_capture": {"reaction": "Al_Ga–B_Ga(+1) + e⁻ → Al_Ga–B_Ga(0)", "centre": "attractive", "energy_released_eV": {"HSE06": 3.08, "DD-r²SCAN": 3.17, "HISS": 3.36, "r²SCAN": 2.7}, "barrier_on_the_curves_eV": {"HSE06": "over 2.5", "DD-r²SCAN": "over 2.5", "HISS": "not found, as the level stops moving"}, "Marcus's_barrier_eV": {"HSE06": 0.54, "DD-r²SCAN": 0.5, "HISS": 0.46, "r²SCAN": 0.62}, "emitted_light_eV": {"HSE06": 1.79, "DD-r²SCAN": 1.94, "HISS": 2.1, "r²SCAN": 1.54}, "its_width_at_0_K_eV": {"HSE06": 0.37, "DD-r²SCAN": 0.37, "HISS": 0.37, "r²SCAN": 0.37}, "doubts_on_the_cross_section": "An attractive centre often captures much faster through its hydrogen-like states.", "direct_multiphonon_cross_section_at_300_K_cm²": {"HSE06": "under 1e-24", "DD-r²SCAN": "under 1e-24", "r²SCAN": "under 1e-24"}, "in_HSE06": {"coupling_eV_per_u½Å": 0.014, "coupling_taken_at": "Al_Ga–B_Ga(+1)", "Sommerfeld_factor_at_300_K": 7.4}}, "hole_capture": {"reaction": "Al_Ga–B_Ga(0) + h⁺ → Al_Ga–B_Ga(+1)", "centre": "neutral", "energy_released_eV": {"HSE06": 0.14, "DD-r²SCAN": 0.52, "HISS": 0.7, "r²SCAN": -0.33}, "barrier_rests_on_an_extended_curve_in": "HSE06, DD-r²SCAN, HISS and r²SCAN", "Marcus's_barrier_eV": {"HSE06": 0.28, "DD-r²SCAN": 0.15, "HISS": 0.13, "r²SCAN": 0.46}, "absorbed_light_that_frees_the_carrier_eV": {"HSE06": 1.42, "DD-r²SCAN": 1.75, "HISS": 1.96, "r²SCAN": 0.82}, "doubts_on_the_cross_section": "The coupling along the line is very weak, as it is where symmetry forbids it, so other vibrations, or a band just past the edge, may carry the capture.", "direct_multiphonon_cross_section_at_300_K_cm²": {"HSE06": 1.7e-24, "DD-r²SCAN": 3e-22, "HISS": 1.9e-22, "r²SCAN": "under 1e-24"}, "its_range_among_the_hybrids_in_decades": 2.2, "in_HSE06": {"coupling_eV_per_u½Å": 0.0011, "coupling_taken_at": "Al_Ga–B_Ga(+1)", "Sommerfeld_factor_at_300_K": 1.0, "coefficient_at_300_K_cm³_per_s": 1.7e-17, "cross_section_cm²": {"150 K": "under 1e-24", "450 K": 2.2e-22}}}, "agreement_between_methods": {"the_level_lies": {"in the gap's lower half": "HSE06, DD-r²SCAN and HISS", "outside the gap": "r²SCAN"}, "the_lower_barrier_on_the_curves_is": {"the hole's": "HSE06, DD-r²SCAN and r²SCAN"}, "the_electron's_capture_is": {"inverted": "HSE06, DD-r²SCAN, HISS and r²SCAN"}, "the_hole's_capture_is": {"not inverted": "HSE06, DD-r²SCAN, HISS and r²SCAN"}, "range_of_λ_among_the_hybrids_as_percent_of_its_mean": 18}, "atoms_in_HSE06": {"orbital_that_takes_the_carrier": "By Löwdin's projections at x = 0.4 and one k-point, which can make like atoms differ, it has 54% on N6 (mostly p), and 6% on the half of the atoms that is furthest from the defect.", "bonds_and_near_distances_that_change_most_Å_from_+1_to_0": ["N6–B1 2.774 → 1.688", "N3–B1 1.530 → 1.666", "N1–B1 1.527 → 1.660", "N2–B1 1.527 → 1.656", "N6–Ga1 1.937 → 1.994", "Ga2–N6 1.937 → 1.993"], "columns": "atom | place at x = 0, in Å from the defect's middle | move to x = 1, in Å | moments at x = 0 and 1, in μB | Bader charges likewise", "nearest_atoms": ["B1 | 0.82 -0.47 -1.57 | -0.01 0.01 0.52 | 0.01 0.00 | 2.23 2.17", "Al1 | -0.82 0.47 1.57 | 0.08 -0.05 -0.12 | 0.03 0.00 | 2.48 2.47", "N1 | 2.14 0.29 -1.67 | 0.03 0.02 0.07 | 0.01 0.00 | -1.88 -1.78", "N2 | -0.50 0.29 -1.67 | -0.04 0.02 0.06 | 0.01 0.00 | -1.88 -1.79", "N3 | 0.82 -2.00 -1.67 | 0.00 -0.04 0.07 | 0.01 0.00 | -1.88 -1.78", "N4 | -2.31 -0.45 0.90 | -0.01 -0.01 0.01 | 0.00 0.00 | -1.88 -1.88", "N5 | -0.77 2.23 0.90 | 0.00 0.01 0.00 | 0.00 0.00 | -1.88 -1.88", "N6 | 0.78 -0.45 1.20 | 0.00 0.00 -0.57 | 0.71 0.00 | -1.41 -1.96", "N7 | -0.78 0.45 3.46 | 0.03 -0.02 -0.08 | 0.04 0.00 | -1.86 -1.87", "Ga1 | 0.82 -2.35 1.57 | 0.00 0.09 -0.11 | 0.02 0.00 | 1.70 1.67", "Ga2 | 2.45 0.47 1.57 | -0.08 -0.04 -0.11 | 0.02 0.00 | 1.70 1.67"]}, "curves_in_HSE06": {"columns": "x | Q in u½Å | the cell's energy in eV above its own minimum, of Al_Ga–B_Ga(+1) | of Al_Ga–B_Ga(0). Brackets mark a point that the curve leaves out, as one charge's electrons are changing their state there or before it, and a dash one that wasn't obtained.", "points": ["-0.96 | -3.72 | 2.594 | 4.577", "-0.70 | -2.73 | 1.398 | 3.302", "-0.46 | -1.80 | 0.605 | 2.349", "-0.24 | -0.95 | 0.164 | 1.679", "0.00 | 0.00 | 0.000 | 1.145", "0.20 | 0.78 | 0.098 | 0.831", "0.40 | 1.55 | 0.343 | 0.579", "0.60 | 2.33 | (0.545) | 0.348", "0.80 | 3.11 | (0.450) | 0.126", "1.00 | 3.88 | (0.326) | 0.000", "1.24 | 4.80 | (0.773) | 0.460", "1.26 | 4.90 | (0.918) | 0.607", "1.36 | 5.28 | (1.760) | 1.458", "1.44 | 5.58 | (2.989) | 2.695"]}, "host_crystal": {"primitive_cell_Å": ["3.1839 0.0000 0.0000", "-1.5920 2.7574 0.0000", "0.0000 0.0000 5.1846"], "supercell_matrix": [[3, -1, 1], [-2, -3, 2], [1, -2, -2]], "nearest_image_Å": 12.6, "means_over_directions_in_r²SCAN": {"optical_permittivity": 5.43, "static_permittivity": 9.95, "mean_longitudinal_optical_phonon_meV": 91}, "masses_of_one_band_and_valley_in_HSE06": {"electron": {"density_of_states": 0.2, "harmonic_mean": 0.2}, "hole": {"density_of_states": 1.4, "harmonic_mean": 0.51}}}, "notes_on_the_results": {"notes_with_values_in_HSE06_unless_they_name_another_method": ["In the search for starts this pair at 0 lay above its separated parts at every Fermi level, so there it isn't bound, and would last only while they can't move.", "In HSE06 and DD-r²SCAN the bound on the electron's barrier holds only on this straight line. Two parabolas with the mean relaxation energy would cross at under half that height, so a bent path may be far lower.", "In HISS the level stops moving along the line before it reaches the conduction band. An excited state, which an extended curve may follow, or other motions could still take it there, so this doesn't show that electrons are captured slowly.", "In r²SCAN the level lies outside the gap, so one of the two charges would give up its carrier to a band."]}, "run_times": ["HSE06 relaxation and search for lower electronic states in our DFT code, 3 runs (156 atoms): 21 to 30 s each on one H100.", "HSE06 in our DFT code: both charges' relaxations, the points of both curves, and the searches for lower electronic states (156 atoms): 181 s on one H100.", "HSE06 relaxation of the perfect supercell, and band edges in the primitive cell, in our DFT code (156 atoms): 19 s on one H200.", "HSE06 electron–phonon couplings with the band edges in our DFT code (156 atoms): 82 s on one H100.", "DD-r²SCAN in our DFT code: both charges' relaxations, the points of both curves, and the searches for lower electronic states (156 atoms): 206 s on one H100.", "DD-r²SCAN relaxation of the perfect supercell, and band edges in the primitive cell, in our DFT code (156 atoms): 17 s on one H200.", "HISS in our DFT code: both charges' relaxations, the points of both curves, and the searches for lower electronic states (156 atoms): 359 s on one H100.", "HISS relaxation of the perfect supercell, and band edges in the primitive cell, in our DFT code (156 atoms): 28 s on one H200.", "r²SCAN in our DFT code: both charges' relaxations, the points of both curves, and the searches for lower electronic states (156 atoms): 884 s on 32 vCPUs (AMD EPYC 9755).", "r²SCAN relaxation of the perfect supercell, and band edges in the primitive cell, in our DFT code (156 atoms): 12 s on one H200."]}